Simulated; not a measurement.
{"film": "Mo", "face": "Mo(111)", "precursor": "MoCl5", "co_reactants": ["B2H6"], "about": "A calculated cycle of thermal atomic layer deposition (ALD), in growth on one face of the film itself, so it says nothing of nucleation on another material. Its values are calculated, and use a measurement only where they say so. The precursor and the process may never have been tried, and volatility wasn't calculated. * marks an adsorbed species, (g) a gas and (s) a solid. Formulas show which atoms are joined, and no multiple bonds.", "caveat": "In rev-vdW-DF2's tests of this slab with Cl, CO and an adatom, a finer k-mesh than the energies' moved an energy of adsorption by up to 0.03 eV (1.5%), a wider cell (where the site was the same) by 0.010 eV (0.6%), and more held layers by 0.06 eV (3.7%), where the percentages are of those energies' mean size.", "series": ["Thermal ALD on Mo(111) with B2H6, in which the metal's precursor changes", "Thermal ALD on Mo(111) from MoCl5, in which the co-reactant changes", "Thermal ALD from MoCl5 and B2H6, in which the film or its face changes"], "conditions": "MoCl5 at 10 Pa for 2 s, then B2H6 at 100 Pa for 10 s, each followed by 5 s in vacuum. Single BH3 units are in equilibrium with larger molecules, which are taken to land as such units with no barrier.", "method": {"slab": "The slab was cut from the crystal at rev-vdW-DF2's lattice (a = 3.149 Å), and is 9.7 Å thick, with its lowest 50% of atoms held. In rev-vdW-DF2 its surface energy is 8% above that of the lowest face that was tried, (110).", "dft": "Plane-wave PAW DFT in our DFT code. Each adsorbed fragment and each step was calculated alone on a slab about 11 to 14 Å wide. Learned potentials proposed poses and paths, and rev-vdW-DF2 gave the structures and the adsorbates' harmonic vibrations. r²SCAN+rVV10, optB88-vdW and RPBE are single points on those. optB88-vdW is close kin to rev-vdW-DF2, so their agreement shows little. RPBE has no dispersion, and can leave a molecule unbound on those structures, which acts as a false barrier to its landing, so its kinetics means little for bulky precursors.", "network": "The steps were listed by rule: the loss of each ligand, the scissions of small fragments, chosen transfers of H and of ligands, and the ways to volatile products. A step outside that list may be faster. A metal complex or silane that any of our cycles doses is taken only in the pose in which it lands, even where a step makes it on the face. Some have a form that is lower by 0.2 to about 2 eV, so such a step can be far too slow.", "rates": "Harmonic transition-state theory, on the adsorbates' own modes less a saddle's lowest, with those under 50 cm⁻¹ raised to that, and ideal gases with their full entropy. There's no tunnelling, and equivalent paths count once. Diffusion and a molecule's landing in its adsorbed state are assumed to have no barrier. An atom joins or leaves a solid, with no barrier, as a bare adatom. On a flat face a lone one usually lies well above the solid, so the last ligand may leave more easily at a real step or island. A metal atom can also do so with one of the face's O, as at a kink, and in a further run with one halogen. Either can give etching, which may or may not be real. Where DFT's layers of a compound film's own elements, or of Al or Zn, gather into islands, atoms also pass straight between those and the solids, which can speed etching as well as growth, though a step's values are a lone adatom's. Other atoms first have to leave theirs.", "simulation": "Our own mean-field rate equations, with 15 sites a nm² and nothing fitted to measurements, ran from the clean face for up to 100 cycles. Residues can go on building up for thousands, so even a growth that isn't marked as still changing may later fall, or stop. By-products never return, one with a metal, Si or B but no C or H leaves no faster than its vapour pressure in that functional allows (where it isn't also a reactant, and the calculated solids and 100 Pa of O2 can make it up; RPBE's is often many powers of ten above the others', and can give false etching), and the face keeps its structure. In a cycle, residues stay on top and block the face, and a solid that their chemical potentials favour is only noted. The precursor was also run by itself, on the steps that all its cycles on this face share, and once more with its metal's carbides, nitrides, oxides and phosphides free to grow and one atomic layer of the film within reach. Any carbon of its own can also become graphite, with no barrier, in a third such run, and in no other. In those three its own O, and its N except on a nitride, are crowded as its other fragments are. No other solid has a surface of its own, so the model can miss the growth of an oxide that ends a real window. The cycles ended sooner only where they repeated exactly, or were very slow to integrate. Any others are marked as still changing if their deposit varied by over 5% plus 0.005 atoms a nm² in the last 30, unless they swing. A swing's mean can depend on the time steps. Si or B that nothing takes up stays adsorbed, so its dose limits itself by assumption. Bare foreign adatoms that are under 1e-20 a site name no solid, unless the face also holds islands of them, or bare carbon chains.", "crowding": "A fragment's binding weakens as in DFT's layers of it, or of one with the same two or more atoms other than H, and steeply beyond the densest, which a small cell can make too sharp for a large ligand. Any other, and NH3, is raised by the layer's spreading pressure times its van der Waals footprint, and if it's volatile by at most its binding. Any attraction in DFT's layers is left out, unless single atoms gather into islands. A gas with a calculated vapour pressure counts as volatile above 1e-4 Pa, a sharp switch that can itself start or stop the growth. Only this cycle's own layers lend their curves, so another cycle on this face may crowd the same fragment differently. A molecule that may lie on top of the layer takes almost no room, so one that evaporates slowly can pile up past a layer. A metal complex's saddle is raised as its reactants are, and any other by the mean of its two sides. There are no hydrogen bonds between unlike species, so NH3 and H2O are hindered too much. In 5678 of our rev-vdW-DF2 calculations of a fragment or a saddle in a layer of another, made after this rule was chosen, the mean rise was 0.52 eV, and 0.80 eV by this rule, whose mean error was 0.50 eV (77% of the rises' mean size). 40% of those layers were of O, CO, Cl or F, and 75% on pure metals. A full layer can jam, since a step's products need their whole size in it, which can give a false lack of growth. Growth can be very sensitive to those sizes: making one residue 7% smaller cut one cycle's a hundredfold, and giving fragments that differ only in H their own sizes, in place of one, moved some onsets by over 200 K, in several functionals alike. The model also assumes that H crowds only H, that bare metal atoms crowd only each other, that a co-reactant's own O, N, halogen, Si, B, Al or Zn species crowd only each other (but for O beside a halide or oxide precursor), and that all the rest crowd each other. In DFT's layers those groups do crowd each other. The assumption stands in for a real layer's defects and for reactions on top of it, so the groups' amounts can add up to more than a real face holds. One further run has a single group. B with one or two H or halogens and no layer of its own is assumed to be crowded as B is, since by its footprint a full layer of B could never leave."}, "checks_against_measurements": ["This model missed our pass mark against published processes (70% of each outcome right, and temperatures within 50 K, better than guessing their median and 75% in order). So did an earlier version, whose cases guided its changes. It ran at its own doses, on flat faces, and is fitted to no case, but wasn't built blind to any. Growth counted, self-limited or not, at any temperature that the paper tried, unless one foreign solid stayed favoured. The figures are rev-vdW-DF2's. Its new cases are too few for a pass. Of 6 processes that grew the metal, it grew it in 3, but all of those are just old cases with one more dose. In 6 that grew an oxide or a nitride, it grew no metal, but nothing else either. For 7 precursors, its temperatures of decomposition were a mean 219 K from the published ones (42% of the absolute temperature; +162 K with its sign), or 120 K (23%; +40 K) if their carbon can become graphite, against 85 K for guessing their median. Many of the published ones are only upper bounds, and one is disputed. On the old cases, which are no test of the changes, it grew the metal in 19 of the 24 that did (RPBE in 4, and rev-vdW-DF2 in 2 if every adsorbate crowds every other), and wrongly in 3 of the 11 that didn't. It was off by 78 K (16%; +58 K) in 18 lowest reported temperatures of growth, against 47 K for guessing, and by 267 K (50%; +255 K) in 8 of decomposition, or 126 K (24%; +37 K) with graphite, against 86 K. Temperatures outside 50 to 650 °C count as those ends, and without graphite 9 of the 15 precursors didn't decompose below 650 °C. Most of the processes that grew the metal burn the ligands of Ru, Rh or Ir, and none confirms the model's growth from a chloride, or of a silicide or an aluminide.", "The model also missed our pass mark on published processes for Co, Cu, Ni, Pt, W and four nitrides, with no silicide or aluminide among them. They were listed beforehand, but the model was then changed after runs on closely related cycles, and a few weren't calculated. In rev-vdW-DF2 it grew the metal in 13 of 15 that did (7 if every adsorbate crowds every other, and 4 in RPBE), though two of those were only a Cu precursor's own decomposition. The count stayed at 13 until more of nitrogen's steps were added, which made it 14, but that came after these results had been seen, so the gain is no test. It grew the metal in just 2 of 12 more that had been set aside as poorer tests. It grew a conducting nitride in 2 of 10 that did, and only from 450 °C. Of 28 that gave an oxide, another nitride or nothing, it wrongly grew the conductor in 11 (4 with that crowding), and nothing in 14. With O₂ or O₃ as the only co-reactant, all 12 processes of Co, Cu, Ni and W really gave oxides, but it gave the metal in 7. It was off by a mean 122 K (23% of the absolute temperature; +89 K with its sign) in 11 lowest reported temperatures of growth, most of all on the nitrides, against 79 K for guessing their median. In 11 temperatures of decomposition, many only bounds and none on Cu or Ni, it was off by 264 K (51%; +264 K), or 135 K (26%; +84 K) with graphite, against 66 K. Those figures count as 650 °C the 2 that didn't grow below that, and the 7 that didn't decompose (1 with graphite).", "Against the tabulated enthalpies of 26 whole reactions of 12 precursors (halides, carbonyls and RuO₄), for each molecule of precursor, the mean absolute error was 1.57 eV (47% of the mean size) in rev-vdW-DF2, 1.59 (47%) in r²SCAN+rVV10, 1.94 (57%) in optB88-vdW and 1.76 (52%) in RPBE. Every one was too far uphill in every method, so the methods' spread doesn't show this error. VASP repeated three of them in all but RPBE, and was a further 0.05 to 0.36 eV uphill (2% to 13% of the error). In rev-vdW-DF2, 93 differences between them of over 0.3 eV (5.1 on average) were 15% off, and 95% had the right sign. So rev-vdW-DF2 missed our pass mark (0.5 eV and 15%). For 3 that burn two precursors' ligands, the mean absolute error was 5.53 eV (8.9% of the mean size) in rev-vdW-DF2, 4.46 (7.1%) in r²SCAN+rVV10, 5.67 (9.1%) in optB88-vdW and 4.88 (7.8%) in RPBE. So rev-vdW-DF2 missed our pass mark (the same).", "Against 15 barriers of small molecules on Ru, Rh, Ir and NiAl, derived from measurements (three are those of functionals that match molecular beams, one of them RPBE), the mean absolute error was 0.41 eV (46% of the mean size) in rev-vdW-DF2, 0.50 (55%) in r²SCAN+rVV10, 0.35 (39%) in optB88-vdW and 0.16 (18%) in RPBE. On average rev-vdW-DF2 put the 7 from the gas 0.56 eV (77%) too low, the 5 splittings on the surface 0.29 eV (31%) too low and the 3 recombinations 0.28 eV (22%) too high. In rev-vdW-DF2, 29 differences between them of over 0.2 eV (0.87 on average) were 58% off, and 86% had the right sign. So rev-vdW-DF2 missed our pass mark (0.2 eV and 25%, with differences under 50% off and 85% right in sign). RPBE met it. Trends between faces are barely tested. No measured case had a halogen, a precursor or a large ligand, or was on Mo or a silicide.", "Against 9 binding energies of H, O and small molecules on Ru, Rh and Ir, derived from measurements, the mean absolute error was 0.33 eV (29% of the mean size) in rev-vdW-DF2, 0.49 (43%) in r²SCAN+rVV10, 0.33 (29%) in optB88-vdW and 0.29 (25%) in RPBE. In rev-vdW-DF2, all of them were too strong. RPBE's error is mostly that of NH₃ and two alkanes, which it binds too weakly or not at all. In rev-vdW-DF2, 7 differences between them of over 0.2 eV (0.61 on average) were 25% off, and 100% had the right sign. So rev-vdW-DF2 missed our pass mark (0.2 eV and 25%, with differences under 50% off and 85% right in sign). Trends between faces are barely tested. No measured case had a halogen, a precursor or a large ligand, or was on Mo or a compound."], "this_network": {"fragments": 21, "steps": {"with a saddle": 16, "with no saddle on their lowest proposed path": 1, "with an estimated top": 1, "dropped, since a fragment of theirs falls apart by itself": 7, "left out for want of a value": 2}, "layers": 4, "left_out": ["BH3* + Cl* → BH2* + HCl*", "BCl* + H* → HCl* + B*"]}, "how_steps_are_given": "Each functional's list is the reaction energy and the barrier (electronic, in eV), and log10 of the rate constant per second at 200, 300 and 400 °C. All are for the bare face, and count from reactants that lie apart, so crowding changes them. A rate is the constant times each reactant's coverage, and a landing's is for one site at its dose's pressure. The bonds and the prefactor are rev-vdW-DF2's, and the prefactor goes with the electronic barrier at 300 °C. The lists of fastest steps rank only scissions, chosen transfers and desorption, and not additions or most other reverse steps, which may be faster.", "cycle": {"simulation": "rev-vdW-DF2's at 400 °C", "outcome": "etching", "route": "A closed route for one unit of film, which doesn't run at any useful rate. It's pieced together from the commonest steps in any of that simulation's cycles, with a preference for taking up a co-reactant and for ordinary by-products.", "net": {"reaction": "MoCl5(g) + 5/6 B2H6(g) → Mo(s) + 5/3 BCl3(g) + 5/2 H2(g)", "electronic energy, and free energy at 200, 300 and 400 °C with each gas at 1 bar, in eV": {"rev-vdW-DF2": [-1.65, -3.19, -3.44, -3.7], "r²SCAN+rVV10": [-1.45, -2.98, -3.24, -3.49], "optB88-vdW": [-1.41, -2.94, -3.2, -3.45], "RPBE": [-1.46, -2.99, -3.24, -3.5]}, "agreement": "The functionals agree on the sign at 300 °C, where they differ by up to 0.24 eV, or 7% of its mean size.", "by_other_methods": {"about": "Enthalpy at 298 K, partly from measurement. The gases and the solid's free atoms are in each method, in Gaussians, with rev-vdW-DF2's vibrations. The atoms condense by their elements' measured enthalpies of sublimation (CRC Handbook, 2000), and a compound forms from its elements in rev-vdW-DF2. It has no spin–orbit coupling, whose lowering of a heavy atom would put deposition further downhill. No rate or simulation uses it. Against the tabulated enthalpies of 12 reductions of gaseous halides and oxides by H₂, the mean absolute error was 0.46 eV (20% of the mean size) in ωB97M-V, 0.55 (23%) in ωB97M(2) and 0.35 (15%) in CCSD(T). So ωB97M-V missed our pass mark (0.5 eV and 15%). On the 26 reactions by which the slabs' methods were checked, the mean absolute error was 0.72 eV (21% of the mean size) in ωB97M-V, 0.85 (25%) in ωB97M(2) and 0.32 (9.4%) in CCSD(T). On the 3 that burn ligands, the mean absolute error was 1.68 eV (2.7% of the mean size) in ωB97M-V, 1.68 (2.7%) in ωB97M(2) and 0.32 (2.1%) in CCSD(T) (on the 1 that gave a value). No scored case had Rh or Ir.", "enthalpy_at_25_°C_eV": {"CCSD(T)": -3.39, "ωB97M-V": -3.5, "ωB97M(2)": -3.01}}}, "doses": [{"dose": "MoCl5", "sum": "MoCl5(g) + 5/3 B* → Mo(s) + 5/3 BCl3(g)", "steps": [{"step": "MoCl5(g) → MoCl5*", "rev-vdW-DF2": [-6.95, 0.0, 3.7, 3.6, 3.6], "r²SCAN+rVV10": [-7.53, 0.0, 3.7, 3.6, 3.6], "optB88-vdW": [-6.86, 0.0, 3.7, 3.6, 3.6], "RPBE": [-4.98, 0.0, 3.7, 3.6, 3.6]}, {"step": "MoCl5* → MoCl2* + 3 Cl*, with no saddle by assumption", "note": "Many starts of MoCl5* fell apart as they relaxed on the learned potential PET-MAD, so the simulation lets it split and rejoin with no saddle, beside any path that has one. DFT didn't test that.", "reaction_energy_eV": {"rev-vdW-DF2": -2.93, "r²SCAN+rVV10": -3.2, "optB88-vdW": -2.94, "RPBE": -3.15}}, {"step": "MoCl2* → MoCl* + Cl*", "rev-vdW-DF2": [-0.03, 0.23, 10.2, 10.7, 11.0], "r²SCAN+rVV10": [-0.07, 0.24, 10.1, 10.6, 10.9], "optB88-vdW": [-0.03, 0.24, 10.2, 10.6, 10.9], "RPBE": [0.03, 0.34, 9.1, 9.7, 10.2], "bonds_at_the_saddle": "Mo–Cl 3.09 Å", "log10_prefactor": 12.7}, {"step": "MoCl* → Mo* + Cl*", "rev-vdW-DF2": [0.15, 0.39, 8.5, 9.2, 9.7], "r²SCAN+rVV10": [0.15, 0.41, 8.2, 9.0, 9.5], "optB88-vdW": [0.14, 0.39, 8.5, 9.2, 9.7], "RPBE": [0.24, 0.52, 7.1, 8.1, 8.7], "bonds_at_the_saddle": "Mo–Cl 3.20 Å", "log10_prefactor": 12.6}, {"step": "Cl* + B* → BCl*", "times": "5/3", "rev-vdW-DF2": [0.76, 0.78, 3.3, 4.7, 5.8], "r²SCAN+rVV10": [0.93, 0.93, 1.8, 3.5, 4.7], "optB88-vdW": [0.79, 0.81, 3.0, 4.5, 5.5], "RPBE": [0.75, 0.81, 3.0, 4.5, 5.6], "bonds_at_the_saddle": "B–Cl 1.93 Å", "log10_prefactor": 11.6}, {"step": "BCl* + Cl* → BCl2*", "times": "5/3", "rev-vdW-DF2": [1.36, 1.44, -3.0, -0.3, 1.6], "r²SCAN+rVV10": [1.56, 1.65, -5.2, -2.2, 0.0], "optB88-vdW": [1.28, 1.37, -2.2, 0.3, 2.1], "RPBE": [1.26, 1.39, -2.5, 0.1, 2.0], "bonds_at_the_saddle": "Cl–B 2.21 Å", "log10_prefactor": 12.4}, {"step": "BCl2* + Cl* → BCl3*", "times": "5/3", "rev-vdW-DF2": [0.47, 0.52, 6.6, 7.6, 8.3], "r²SCAN+rVV10": [0.54, 0.59, 5.8, 6.9, 7.7], "optB88-vdW": [0.46, 0.5, 6.8, 7.7, 8.4], "RPBE": [0.47, 0.5, 6.8, 7.8, 8.4], "bonds_at_the_saddle": "Cl–B 2.30 Å", "log10_prefactor": 12.1}, {"step": "BCl3* → BCl3(g)", "times": "5/3", "rev-vdW-DF2": [2.58, 2.58, -10.8, -6.2, -3.0], "r²SCAN+rVV10": [2.89, 2.89, -14.1, -8.9, -5.2], "optB88-vdW": [2.62, 2.62, -11.2, -6.5, -3.2], "RPBE": [1.54, 1.54, 0.3, 3.0, 4.9], "log10_prefactor": 16.5}, {"step": "Mo* → Mo(s)", "reaction_energy_eV": {"rev-vdW-DF2": -0.21, "r²SCAN+rVV10": -0.24, "optB88-vdW": -0.19, "RPBE": -0.17}}]}, {"dose": "B2H6", "sum": "5/6 B2H6(g) → 5/2 H2(g) + 5/3 B*", "steps": [{"step": "B2H6(g) → 2 BH3*", "times": "5/6", "rev-vdW-DF2": [-3.64, 0.0, 5.2, 5.1, 5.1], "r²SCAN+rVV10": [-4.04, 0.0, 5.2, 5.1, 5.1], "optB88-vdW": [-3.34, 0.0, 5.2, 5.1, 5.1], "RPBE": [-2.65, 0.0, 5.2, 5.1, 5.1]}, {"step": "BH3* → BH2* + H*", "times": "5/3", "rev-vdW-DF2": [-0.24, 0.27, 10.8, 11.2, 11.5], "r²SCAN+rVV10": [-0.31, 0.26, 10.8, 11.3, 11.6], "optB88-vdW": [-0.23, 0.3, 10.4, 10.9, 11.3], "RPBE": [-0.27, 0.27, 10.8, 11.2, 11.5], "bonds_at_the_saddle": "B–H 1.66 Å", "log10_prefactor": 13.6}, {"step": "BH2* → BH* + H*", "times": "5/3", "rev-vdW-DF2": [0.14, 0.47, 8.8, 9.6, 10.2], "r²SCAN+rVV10": [0.1, 0.46, 8.9, 9.6, 10.2], "optB88-vdW": [0.12, 0.49, 8.6, 9.4, 10.0], "RPBE": [0.09, 0.47, 8.7, 9.5, 10.1], "bonds_at_the_saddle": "B–H 1.82 Å", "log10_prefactor": 13.7}, {"step": "BH* → B* + H*", "times": "5/3", "rev-vdW-DF2": [0.05, 0.48, 7.9, 8.6, 9.2], "r²SCAN+rVV10": [-0.05, 0.43, 8.4, 9.1, 9.6], "optB88-vdW": [0.07, 0.53, 7.4, 8.2, 8.8], "RPBE": [0.03, 0.5, 7.6, 8.4, 9.0], "bonds_at_the_saddle": "B–H 1.86 Å", "log10_prefactor": 12.8}, {"step": "2 H* → H2*", "times": "5/2", "rev-vdW-DF2": [0.9, 1.0, 2.9, 4.7, 6.0], "r²SCAN+rVV10": [1.05, 1.12, 1.6, 3.7, 5.1], "optB88-vdW": [0.91, 1.03, 2.6, 4.5, 5.8], "RPBE": [0.9, 1.0, 2.9, 4.7, 6.0], "bonds_at_the_saddle": "H–H 1.21 Å", "log10_prefactor": 13.5}, {"step": "H2* → H2(g)", "times": "5/2", "rev-vdW-DF2": [0.22, 0.22, 12.4, 12.7, 12.9], "r²SCAN+rVV10": [0.3, 0.3, 11.6, 12.0, 12.3], "optB88-vdW": [0.19, 0.19, 12.8, 13.0, 13.1], "RPBE": [0.03, 0.03, 13.0, 13.1, 13.1], "log10_prefactor": 14.7}]}]}, "competing_reactions": {"fastest_steps_of_each_reactant_and_ligand": {"MoCl5*": [{"step": "MoCl5* → MoCl4* + Cl*", "note": "Its lowest proposed path had no saddle. Any further barrier is the height of a pose on that path over the lowest one. In DFT further bonds parted beyond its top.", "rev-vdW-DF2": [-0.64, 0.0, 13.0, 13.1, 13.0], "r²SCAN+rVV10": [-0.69, 0.0, 13.0, 13.1, 13.1], "optB88-vdW": [-0.76, 0.0, 13.0, 13.0, 12.9], "RPBE": [-0.72, 0.0, 12.7, 12.6, 12.5], "log10_prefactor": 13.1}, {"step": "MoCl5* → MoCl2* + 3 Cl*, with no saddle by assumption", "values": "as above"}, {"step": "MoCl5* → MoCl5(g)", "rev-vdW-DF2": [6.95, 6.95, -54.8, -42.1, -33.2], "r²SCAN+rVV10": [7.53, 7.53, -61.0, -47.2, -37.5], "optB88-vdW": [6.86, 6.86, -53.8, -41.3, -32.5], "RPBE": [4.98, 4.98, -33.8, -24.8, -18.4], "log10_prefactor": 19.0}], "BH3*": [{"step": "BH3* → BH2* + H*", "values": "as above"}, {"step": "BH3* → BH3(g)", "rev-vdW-DF2": [2.84, 2.84, -13.5, -8.2, -4.6], "r²SCAN+rVV10": [3.1, 3.1, -16.3, -10.5, -6.5], "optB88-vdW": [2.64, 2.64, -11.3, -6.5, -3.1], "RPBE": [2.29, 2.29, -7.6, -3.4, -0.5], "log10_prefactor": 16.7}]}, "the_precursor_alone": {"about": "One dose and purge of the precursor on the clean face at 400 °C, in rev-vdW-DF2's simulation.", "gases_given_off_less_taken_up_per_nm2": {"MoCl5(g)": -240, "MoCl4(g)": 240, "Cl2(g)": 120, "Cl(g)": 0.0062}, "left_on_each_nm2": {"Cl*": 2.2, "MoCl3*": 2.2, "Mo*": 0.97}, "doubt": "For its gases to leave at 400 °C, the model's crowding has to weaken their binding: MoCl4's by at least 3.0 eV and Cl2's by at least 3.8 eV. On a real face they may stay, or react in another way.", "one_of_its_routes": "MoCl5(g) → MoCl4(g) + 1/2 Cl2(g)", "steps": [{"step": "MoCl5(g) → MoCl5*", "values": "as above"}, {"step": "MoCl5* → MoCl4* + Cl*", "values": "as above"}, {"step": "MoCl4* → MoCl4(g)", "rev-vdW-DF2": [5.66, 5.66, -41.3, -31.0, -23.8], "r²SCAN+rVV10": [5.83, 5.83, -43.1, -32.5, -25.1], "optB88-vdW": [5.66, 5.66, -41.3, -31.0, -23.8], "RPBE": [3.8, 3.8, -21.5, -14.7, -9.9], "log10_prefactor": 18.7}, {"step": "2 Cl* → Cl2(g)", "times": "1/2", "note": "No minimum was found for Cl2*, whose pieces stand for it.", "rev-vdW-DF2": [5.98, 5.98, -48.2, -37.3, -29.6], "r²SCAN+rVV10": [6.59, 6.59, -54.7, -42.6, -34.2], "optB88-vdW": [6.04, 6.04, -48.9, -37.8, -30.1], "RPBE": [5.21, 5.21, -40.1, -30.6, -23.9], "log10_prefactor": 15.3}]}, "by_thermodynamics": {"about": "Each reactant's most favourable overall reaction by itself or with the film, whatever its rate, among the calculated solids and this network's gases, by rev-vdW-DF2's free energy at 300 °C.", "MoCl5": {"reaction": "3/2 Mo(s) + MoCl5(g) → 5/2 MoCl2(s)", "electronic energy, and free energy at 200, 300 and 400 °C with each gas at 1 bar, in eV": {"rev-vdW-DF2": [-3.11, -1.89, -1.65, -1.41], "r²SCAN+rVV10": [-3.41, -2.19, -1.95, -1.71], "optB88-vdW": [-3.35, -2.12, -1.88, -1.64], "RPBE": [-1.74, -0.52, -0.28, -0.04]}, "agreement": "The functionals agree on the sign at 300 °C, where they differ by up to 1.67 eV, or 116% of its mean size."}, "B2H6": {"reaction": "2 Mo(s) + B2H6(g) → 2 MoB(s) + 3 H2(g)", "electronic energy, and free energy at 200, 300 and 400 °C with each gas at 1 bar, in eV": {"rev-vdW-DF2": [-2.15, -3.48, -3.68, -3.89], "r²SCAN+rVV10": [-2.09, -3.41, -3.61, -3.82], "optB88-vdW": [-1.77, -3.1, -3.3, -3.51], "RPBE": [-1.76, -3.09, -3.29, -3.5]}, "agreement": "The functionals agree on the sign at 300 °C, where they differ by up to 0.39 eV, or 11% of its mean size."}}, "decomposition_in_the_gas": {"method": "Single points in Gaussian bases in our DFT code, on PBE0-D3(BJ) structures, for the single steps that a search with the learned potential OrbMol-v2 found likeliest. Saddles have transition-state theory's rates, and bonds that break without one a ceiling, from rejoining at every collision. The rates are for 10 Pa of the vapour in 100 Pa of N2, and are forward ones alone, so less is lost where the products rejoin. Surfaces, chains and routes of several steps aren't counted, and can be far faster. Against 5 measured rates of silanes' and aluminium alkyls' eliminations at high pressure, the rates were off by a mean factor of 18.1 in ωB97M-V, 19.8 in PBE0-D3(BJ) and 86.0 in r²SCAN-D4. As free-energy barriers, in ωB97M-V, 8 differences between them of over 0.2 eV (0.68 on average) were 29% off, and 100% had the right sign. So ωB97M-V missed our pass mark (tenfold, with differences under 50% off and 85% right in sign). No transition metal's rate was checked, nor the slowing at low pressure. These rates aren't in the simulation.", "MoCl5": {"fastest_at_400_°C": "MoCl5 → MoCl4 + Cl", "log10 of a ceiling on the calculated channels' forward rate per second at 200, 300 and 400 °C": {"ωB97M-V": [-2.2, 0.4, 2.0], "PBE0-D3(BJ)": [-3.7, -0.8, 1.1], "r²SCAN-D4": [-5.9, -2.4, -0.1], "ωB97M(2)": [-4.0, -1.0, 0.9], "CCSD(T)": [-3.0, -0.3, 1.5]}}, "B2H6": {"fastest_at_400_°C": "BH3 → BH + H2", "doubts": ["These are the rates of the route through single BH3 alone, and neither the vapour's rate nor a ceiling on it: at 300 °C it's mostly oligomers, which may decompose far faster by themselves.", "The splitting of B2H6 isn't counted as decomposition. In ωB97M-V, under 0.1% of the formula units in 10 Pa are single BH3 at 100 °C, and 12.3% at 400 °C. The total lacks their reactions with each other, and the oligomers' own channels."], "log10 of the calculated channels' forward rate per second at 200, 300 and 400 °C": {"ωB97M-V": [-31.9, -23.5, -17.6], "PBE0-D3(BJ)": [-34.6, -25.7, -19.4], "r²SCAN-D4": [-33.9, -25.1, -19.0], "ωB97M(2)": [-32.9, -24.3, -18.2], "CCSD(T)": [-30.6, -22.4, -16.6]}}}}, "simulated_growth": {"about": "Simulated every 25 °C. Growth is the metal's atoms a nm² in the last cycle, and counts from 0.15. It's unlimited, as in chemical vapour deposition, if it's over 30 or if a dose of the precursor by itself still deposits over a quarter as much after 200 to 1,900 s of it, on the shared steps, which lack any traps or routes that this cycle's add. That deposit may then still be changing, by tenfold or more. What one reactant deposits otherwise is named at about that share, and etching is a net loss of the metal. Such rates assume an endless supply of gas. Self-limited growth needn't be saturated, since the cycle may clear the residues that stop a reactant by itself. A window is where growth is self-limited, the metal's share of the deposit is within 9 at.% of the film's, the precursor doesn't go on depositing with its residues, and no foreign solid is named. One is named only if it's favoured at the end of every dose (in unlimited growth, of the precursor's), among the elements and the incomplete set of compounds, nearly all binary, that were calculated. The face also has to hold over one atom a nm² of each of its foreign elements, even if only in whole ligands, so a solid may be favoured within a window too. Of several, the one that gains most for each of its atoms is named, though another may be more stable. All four functionals put every checked deposition from a halide, a carbonyl or RuO4 too far uphill, by about half of its enthalpy's mean size, so a lack of growth, or etching, may be false even where they agree.", "doubt": "MoCl4 leaves as fast as its vapour pressure in the model allows at 75 °C in optB88-vdW. That rate is an upper bound, and the pressure can be several powers of ten off, so any etching, onset or end of growth there is unsure. Near or below the simulated amounts of B*, DFT's layers rebuild the face or react, so their saturation is unsure, and a real face may go on reacting.", "rev-vdW-DF2": {"outcomes": {"50 to 75 °C": "no growth of Mo, with solid MoB favoured", "100 °C": "no growth of Mo", "125 to 650 °C": "etching"}, "°C": [100, 150, 200, 250, 300, 350, 400], "Mo in a cycle": [-0.0068, -1.0, -1.0, -0.99, -0.95, -0.79, -1.1], "Mo from the precursor alone": [0, 0, 0, 0, 0, -0.038, -2.7], "at_100_°C_where_the_cycles_give_no_growth": {"left_on_each_nm2": {"B*": 24, "Cl*": 7.5, "H*": 1.3, "Mo*": 0.058}}}, "r²SCAN+rVV10": {"outcomes": {"50 to 75 °C": "no growth of Mo, with solid MoB favoured", "100 to 150 °C": "no growth of Mo", "175 to 650 °C": "etching"}, "°C": [100, 150, 200, 250, 300, 350, 400], "Mo in a cycle": [0, -0.023, -1.0, -0.99, -0.98, -0.95, -0.75], "Mo from the precursor alone": [0, 0, 0, 0, 0, 0, -0.015], "at_150_°C_where_the_cycles_give_no_growth": {"left_on_each_nm2": {"B*": 24, "Cl*": 7.4, "H*": 3.8}}}, "optB88-vdW": {"outcomes": {"50 °C": "no growth of Mo, with solid MoB2 favoured", "75 °C": "no growth of Mo, with solid MoB favoured", "100 °C": "no growth of Mo", "125 to 650 °C": "etching"}, "°C": [100, 150, 200, 250, 300, 350, 400], "Mo in a cycle": [-0.014, -0.96, -0.96, -0.94, -0.9, -0.63, -1.2], "Mo from the precursor alone": [0, 0, 0, 0, 0, -0.031, -2.1], "at_100_°C_where_the_cycles_give_no_growth": {"left_on_each_nm2": {"B*": 24, "Cl*": 7.4, "H*": 1.2, "Mo*": 0.087}}}, "RPBE": {"outcomes": {"50 to 650 °C": "etching"}, "°C": [100, 150, 200, 250, 300, 350, 400], "Mo in a cycle": [-1.5, -1.4, -1.6, -2.0, -2.5, -12, -140], "Mo from the precursor alone": [0, 0, -0.4, -2.0, -2.5, -12, -140]}, "rev-vdW-DF2, if every adsorbate crowds every other": {"50 to 150 °C": "no growth of Mo, with solid MoB favoured", "175 to 350 °C": "no growth of Mo", "375 to 400 °C": "etching", "425 to 650 °C": "no growth of Mo, with solid MoB2 favoured"}, "rev-vdW-DF2, if a metal atom can join or leave the film with one halogen, as at a kink": {"50 °C": "no growth of Mo, with solid MoB favoured", "75 °C": "etching, with solid MoB favoured", "100 to 650 °C": "etching"}}, "one_simulated_cycle": {"about": "Cycle 3 of rev-vdW-DF2's simulation at 400 °C, on each nm². Only the largest amounts are given.", "doses": [{"dose": "MoCl5", "gases_given_off_less_taken_up": {"MoCl4(g)": 310, "MoCl5(g)": -310, "Cl2(g)": 120, "BCl3(g)": 22, "Cl(g)": 0.0062}, "left_after_its_purge": {"MoCl3*": 3.0, "BCl3*": 2.3, "Mo*": 0.97, "Cl*": 0.75, "B*": 0.28}}, {"dose": "B2H6", "gases_given_off_less_taken_up": {"H2(g)": 34, "B2H6(g)": -11, "HCl(g)": 3.6, "BH3(g)": -2.1, "BCl3(g)": 2.0, "BH2Cl(g)": 0.008}, "left_after_its_purge": {"B*": 24, "Cl*": 6.2, "Mo*": 0.97, "MoCl3*": 0.18}}]}, "simulated_window_up_to_400_°C": {"rev-vdW-DF2": "none", "r²SCAN+rVV10": "none", "optB88-vdW": "none", "RPBE": "none", "agreement": "No functional has one.", "rev-vdW-DF2, if every adsorbate crowds every other": "none", "rev-vdW-DF2, if the steps whose tops weren't found have no barrier": "none", "rev-vdW-DF2, if a metal atom can join or leave the film with one halogen, as at a kink": "none"}}